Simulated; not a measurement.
{"formula": "Tm3GaO6", "space_group": "Cmc2_1", "property": "relaxed structure and formation energy", "method": {"name": "r²SCAN", "program": "our DFT code", "known_error": "On compounds of trivalent lanthanides with 4f in the core in our tests, it missed measured volumes by 1.5% and five formation enthalpies by 0.1 eV per atom on average. Its competing phases and elements may have used any of our builds. Put on one zero, their energies agreed within 0.13 meV per atom in nine of ten, but about one magnetic run in fifty ended in another state."}, "notes": ["A learned potential took the relaxation's first steps, and DFT finished it. No distortion of lower symmetry was looked for, except any that an order of spins or orbitals brings, so the crystal may be unstable against one.", "The hull is built from a list of measured and predicted phases of these elements, in the same method. Most of those were relaxed by a learned potential and then loosely by DFT, which in a few left the potential's cell as it was.", "A label such as Tm1 counts that element's sites, in the structure's order.", "Our list of phases has no other structure of this formula, so none was compared.", "Tm is calculated as trivalent, with its 4f electrons held in the core, so their moment and levels are left out. Its PAW file is pslibrary's, regenerated with an added f projector that was set by agreement with VASP.", "Holding 4f in the core leaves false steps in formation energy from one lanthanide to the next. In our tests against measurement, and relative to La₂O₃, the sesquioxides in plain r²SCAN are bound too weakly by 0.4 eV for each Pr, 0.25 for Nd and 0.1 for Sm, and too strongly by up to 0.1 for Tb to Er and 0.2 for Tm. Gd's and Lu's, with 4f in the valence, are 0.15 and 0.2 too weak on that scale. The steps are smaller in alloys. The energy above the hull mostly cancels these steps. A frozen 4f shell overstates the lanthanides' contraction. In our r²SCAN tests against measured cells, insulators' volumes were typically 2% too large with Pr or Nd and 1 to 2% too small with Dy to Tm, against 0.5% too large with Y, La or Lu. Tm's empty 4f level may really lie below the conduction band, and narrow the gap.", "The gap in r²SCAN is usually too narrow, unless a real 4f level lies inside it."], "structure": {"cell": {"a": 8.674, "b": 10.874, "c": 5.319}, "sites": [["Tm", "4a", 0, 0.1015, 0], ["Tm", "8b", 0.1929, 0.3951, 0.0493], ["Ga", "4a", 0, 0.3063, 0.5787], ["O", "4a", 0, 0.2839, 0.2379], ["O", "4a", 0, 0.462, 0.7271], ["O", "8b", 0.1596, 0.235, 0.7617], ["O", "8b", 0.1606, 0.0178, 0.275]], "relaxed_in": "r²SCAN", "before_relaxation": {"source": "a calculated one from the Alexandria database", "space_group": "Cmc2_1", "cell": {"a": 8.769, "b": 10.991, "c": 5.364}, "sites": [["Tm", "4a", 0, 0.1014, 0], ["Tm", "8b", 0.1933, 0.3947, 0.0491], ["Ga", "4a", 0, 0.3064, 0.5787], ["O", "4a", 0, 0.2842, 0.2367], ["O", "4a", 0, 0.4621, 0.7279], ["O", "8b", 0.1597, 0.2346, 0.7621], ["O", "8b", 0.1605, 0.0175, 0.2751]]}}, "values": {"formation_energy_eV_per_atom": -3.545, "energy_above_hull_meV_per_atom": 7, "band_gap_eV": 4.29, "gap_is_direct": false, "least_direct_gap_eV": 4.42, "density_g_per_cm3": 8.9, "volume_Å3_per_atom": 12.54, "magnetic_order_without_4f_moments": "none", "dimensions_of_bonding": 3, "is_polar": true, "nearest_neighbours_Å": {"Ga–O": 1.83, "Tm–O": 2.15}, "neighbours": {"Tm1 and Tm2": "7 O at 2.15 to 2.50 Å", "Ga": "4 O (1 at 1.83, 2 at 1.86 and 1 at 1.87 Å) [GaO₄ tetrahedron, angles 96 to 123°]", "O1 and O3": "1 Ga at 1.83 to 1.86 Å and 3 Tm at 2.22 to 2.37 Å", "O2": "1 Ga at 1.87 Å and 4 Tm (2 at 2.47 and 2 at 2.50 Å)", "O4": "4 Tm at 2.15 to 2.25 Å"}, "shortest_distances_of_other_pairs_Å": {"Tm–Ga": 3.16, "Tm–Tm": 3.35}, "lowest_mixture_of_other_formulas": [{"formula": "Tm2O3", "space_group": "Ia-3", "share_of_atoms": 0.6, "formation_energy_eV_per_atom": -4.015, "structure_is_from": "the Materials Project"}, {"formula": "Tm3Ga5O12", "space_group": "Ia-3d", "share_of_atoms": 0.4, "formation_energy_eV_per_atom": -2.86, "structure_is_from": "the Materials Project"}], "energy_above_that_mixture_meV_per_atom": 7}, "notes_on_the_results": {"notes": ["Through its 7 O, Tm1 shares edges with 8 Tm and 1 Ga, and corners with 2 Tm and 1 Ga. Through its 7 O, Tm2 shares a face with 1 Tm, edges with 5 Tm and 1 Ga, and corners with 5 Tm and 3 Ga. Through its 4 O, Ga shares edges with 3 Tm, and corners with 7 Tm.", "The formation energy is relative to hcp Tm (taken without spin, though weak 5d moments would lower that metal by about 25 meV per atom in r²SCAN with 4f frozen), α-Ga and O₂ molecules.", "The relaxed crystal is itself among the listed phases, one built by analogy.", "No moments survive from a start with parallel spins.", "The band gap is indirect, from the zone-boundary point k = (0, 1, 0) to Γ. The least direct gap lies at Γ. Here k is in the reciprocal axes of the conventional cell."]}, "run_times": {"relaxation_and_ground_state": ["The learned potential PET-OMat, first guess at the structure, which DFT may not use (20 atoms): 8 s on 4 vCPUs (Intel Xeon).", "Our DFT code, r²SCAN single point, 2 runs (20 atoms): 48 s (48 k-points, spin-polarised) and 68 s (180 k-points) on 4 vCPUs (Intel Xeon).", "Our DFT code, r²SCAN relaxation (20 atoms, 48 k-points, 5 steps): 6 s on 16 vCPUs (AMD EPYC).", "Our DFT code, r²SCAN single point with band energies (20 atoms, 48 k-points, bands at 67 k-points): 10 s on 16 vCPUs (Intel Xeon).", "Our DFT code, r²SCAN single point with band energies (20 atoms, 48 k-points, bands at 16 k-points): 41 s on 4 vCPUs (Intel Xeon).", "Together these used 15 vCPU-minutes."]}}